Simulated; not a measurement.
{"formula": "HfZrO4", "space_group": "Cmmm", "property": "a dopant's or impurity's charge states, levels and formation energy", "of": {"defect": "Br on O's site", "site": ["O", "4g", 0.3043, 0, 0]}, "series": ["Guests on O's site in HfZrO4 (Cmmm)", "Br on O's site in different crystals"], "results": {"r²SCAN": {"method": {"name": "r²SCAN supercell at one k-point, searched from several starting structures in PBEsol, corrected for its size, and set against HSE06's band edges, with the energies of the states that are stable or nearly so from a larger supercell of 144 atoms", "program": "VASP 6.6.1 for the supercells and the alignment of the band edges, and our DFT code for the host's permittivities, gap in HSE06 and competing phases, with our own scripts for the search, the relaxations and the size correction", "known_error": "As it's run here, 16 levels of single donors were 0.12 eV from measured ones on average, or 39% of their mean depth. It gave no value for 4 more, which may be the harder ones. The tests of the method as it's run here weren't blind: the calculation, and our rules for which values count, were refined after results on those cases had been seen, though nothing was fitted to them. With earlier builds and no larger supercell, a blind test missed our pass mark on 20 donors, whose depths were 0.15 eV from measured ones on average (75% of the mean depth). Formation energies were checked only for 8 interstitial 3d metals in Si, and were 0.43 eV (16%) from measured ones on average, and mostly too low.", "formation_energies": "They are VASP's, all lowered by 0.13 eV, which is our DFT code's difference from it on single points at a charge of +1, each with its own elements. That is because VASP's PAW files here are lighter."}, "values": {"host_band_gap_in_HSE06_eV": 5.3, "stable_charges": [1, 0], "further_charges_may_be_stable": true, "transition_levels": [{"charges": "+1/0", "rests_on": "the carrier's orbital in the distorted cell without it, which avoids self-interaction", "above_valence_band_eV": 4.64, "below_conduction_band_eV": 0.66, "kind": "electron localised at the defect"}], "formation_energy_with_fermi_level_at_valence_band_top_eV": {"+1": -1.03, "0": 3.61}, "formation_energy_with_fermi_level_in_mid_gap_eV": 1.61, "growth_for_these_energies": {"favours_the_defect": "most", "chemical_potentials_from_elements_at_0_K_eV": {"Br": -1.94, "O": -5.3}, "in_equilibrium_with": ["the phases into which the crystal would decompose, in its place", "solid ZrBr₂ from our own calculations", "solid ZrO₂ from the Materials Project"]}, "unpaired_electrons": {"+1": 0, "0": 1}, "capture_of_a_carrier": {"charge_before": 0, "captures": "hole", "zero_phonon_line_eV": 4.64, "relaxation_energy_eV": 0.95, "mean_phonon_energy_meV": 73, "huang_rhys_factor": 13.0, "classical_barrier_to_nonradiative_capture_eV": 3.59, "emission_peak_if_radiative_eV": 3.69, "emission_width_at_300_K_eV": 0.66}}, "bader_charges": {"method": "Bader's partition of r²SCAN's density in our DFT code, on VASP's structures and spins, in units of e. They are usually much smaller than formal charges.", "by_the_cell's_charge": {"+1": {"guest": -0.61, "atom_that_it_replaces": -1.36, "nearest_neighbours": [{"element": "Hf", "count": 1, "mean_charge": 2.66, "in_the_perfect_crystal": 2.75}, {"element": "Zr", "count": 2, "mean_charge": 2.64, "in_the_perfect_crystal": 2.72}, {"element": "O", "count": 5, "mean_charge": -1.36, "in_the_perfect_crystal": -1.37}]}}}, "second_code": {"method": "Our DFT code repeated the stable states in r²SCAN as single points on VASP's structures and spins, with its own PAW files and its own energies of the elements. It then searched each for a lower electronic state, with the spin free and the atoms held. The structures, the band edges, any change in a larger supercell and any hydrogen-like estimate are taken from the first calculation, so those aren't checked. For a localised carrier only the closed shell at its structure was repeated, since its energy is taken from that.", "levels_above_valence_band": {"(+1/0)": {"VASP_eV": 4.64, "dft_eV": 4.68, "difference_as_percent_of_the_gap": 0.7}}, "formation_energy_from_the_elements_in_mid_gap": {"VASP_eV": 5.11, "dft_eV": 4.98, "difference_as_percent": -2.5}, "search_by_charge": {"+1": "It found no state more than 0.05 eV lower."}}}, "HSE06": {"method": {"name": "HSE06 supercell at one k-point, with the atoms relaxed from where r²SCAN left them after a search in PBEsol, and corrected for its size, with r²SCAN's changes of energy in a larger supercell of 144 atoms", "program": "Our DFT code, after the semilocal runs in VASP 6.6.1, with our own scripts for the search, the relaxations and the size correction", "known_error": "As it's run here, 19 levels of single donors were 0.10 eV from measured ones on average, or 32% of their mean depth. It gave no value for 1 more, which may be the harder ones. The tests of the method as it's run here weren't blind: the calculation, and our rules for which values count, were refined after results on those cases had been seen, though nothing was fitted to them. With an earlier build of VASP, no larger supercell and the atoms held, a blind test missed our pass mark on 20 donors, whose depths were 0.13 eV from measured ones on average (59% of the mean depth)."}, "values": {"host_band_gap_eV": 5.36, "stable_charges": [1, 0, -1], "further_charges_may_be_stable": true, "transition_levels": [{"charges": "+1/0", "above_valence_band_eV": 4.97, "below_conduction_band_eV": 0.39}, {"charges": "0/-1", "above_valence_band_eV": 5.0, "below_conduction_band_eV": 0.36}], "capture_of_a_carrier": {"charge_before": 0, "captures": "hole", "zero_phonon_line_eV": 4.97, "relaxation_energy_eV": 0.86, "mean_phonon_energy_meV": 74, "huang_rhys_factor": 11.7, "classical_barrier_to_nonradiative_capture_eV": 4.88, "emission_peak_if_radiative_eV": 4.11, "emission_width_at_300_K_eV": 0.63}}}, "DD-RSH-CAM": {"method": {"name": "DD-RSH-CAM supercell at one k-point, with the atoms relaxed from where r²SCAN left them after a search in PBEsol, and corrected for its size, with r²SCAN's changes of energy in a larger supercell of 144 atoms", "program": "Our DFT code, after the semilocal runs in VASP 6.6.1, with our own scripts for the search, the relaxations and the size correction", "known_error": "As it's run here, 20 levels of single donors were 0.15 eV from measured ones on average, or 50% of their mean depth, and mostly too deep. The tests of the method as it's run here weren't blind: the calculation, and our rules for which values count, were refined after results on those cases had been seen, though nothing was fitted to them. With an earlier build of VASP, no larger supercell and the atoms held, a blind test missed our pass mark on 17 donors, whose depths were 0.19 eV from measured ones on average (79% of the mean depth)."}, "values": {"host_band_gap_eV": 6.52, "stable_charges": [1, 0, -1], "further_charges_may_be_stable": true, "transition_levels": [{"charges": "+1/0", "above_valence_band_eV": 5.78, "below_conduction_band_eV": 0.74}, {"charges": "0/-1", "above_valence_band_eV": 5.84, "below_conduction_band_eV": 0.68}], "capture_of_a_carrier": {"charge_before": 0, "captures": "hole", "zero_phonon_line_eV": 5.78, "relaxation_energy_eV": 0.96, "mean_phonon_energy_meV": 76, "huang_rhys_factor": 12.7, "classical_barrier_to_nonradiative_capture_eV": 6.05, "emission_peak_if_radiative_eV": 4.82, "emission_width_at_300_K_eV": 0.67}}}}, "formation_energy_from_the_elements_in_mid_gap": {"about": "The guest comes from its element at 0 K, and any atom that it replaces returns to its own, so no compound limits their chemical potentials. The Fermi level is in the middle of HSE06's gap, and each method has its own lowest charge there. The elements have r²SCAN's structures and magnetic orders in each method, but for weak moments and moves worth under 0.05 eV, and any change that r²SCAN found in a larger supercell is added in each. Unless it's noted otherwise, the r²SCAN and rev-vdW-DF2 values are VASP's, shifted by our DFT code's difference from it on single points in r²SCAN. The HSE06 value comes from the same code and supercells as its levels, with no dispersion forces. The rev-vdW-DF2 value comes from single points in VASP on r²SCAN's structures and spins, at each charge within 0.5 eV of the lowest in r²SCAN. HSE06's and rev-vdW-DF2's formation energies haven't been checked against measurements.", "r²SCAN": {"program": "VASP, shifted towards our DFT code", "charge": 1, "energy_eV": 4.98}, "HSE06": {"program": "our DFT code", "charge": 1, "energy_eV": 4.83, "by_charge_with_fermi_level_at_valence_band_top_eV": {"+1": 2.15, "0": 7.13, "−1": 12.13}}, "rev-vdW-DF2": {"program": "VASP, shifted towards our DFT code", "charge": 1, "energy_eV": 4.99}, "agreement": {"on_the_sign": "they agree", "spread_eV": 0.16, "spread_as_percent_of_the_mean_size": 3}}, "explaining_quantities": {"about": "These are for the first supercell, and the charges that came out stable, except those whose energy is only an estimate. Each functional relaxes from the last one's structure, and stops once it's predicted to gain under 8 meV more (16 in r²SCAN, after its first step), so distances may be a few hundredths of an Å off its own minimum, or still the last one's. One k-point can split bonds that should be equal, by as much as 6% for a soft centre in a narrow gap, and so a splitting of that size doesn't show a real distortion. A guest's move off its site may be false too. Orbitals are Kohn–Sham ones at the supercell's one k-point, which misses the band edges, and count from that functional's own valence-band top with no correction for the cell's charge, so they aren't transition levels. The nearest atoms needn't all be bonded.", "host_band_edges_on_r²SCAN's_structure_with_the_mean_potentials_aligned": {"r²SCAN": {"valence_band_top_eV": 0.0, "conduction_band_bottom_eV": 4.17}, "HSE06": {"valence_band_top_eV": -0.7, "conduction_band_bottom_eV": 4.59}}, "host_static_permittivity_in_r²SCAN_principal_values": [27.3, 30.3, 32.2], "r²SCAN": {"moments_and_shares": "within VASP's atomic spheres", "nearest_atoms_of_the_replaced_atom_Å": {"Hf": [2.08], "Zr": [2.11, 2.11]}, "by_charge": {"+1": {"nearest_atoms_Å": {"Hf": [2.48], "Zr": [2.57, 2.58], "O": [2.85, 2.86, 2.86, 2.86, 2.87, 3.05]}, "guest_off_its_site_Å": 0.46, "largest_move_of_a_host_atom_Å": 0.43, "the_cell's_moment_μB": 0, "highest_filled_orbital": {"eV": -0.14, "percent_on_the_guest": 7}, "lowest_empty_orbital": {"eV": 4.15, "percent_on_the_guest": 1}}, "0": {"nearest_atoms_Å": {"Hf": [2.48], "Zr": [2.56, 2.58], "O": [2.83, 2.88, 2.9, 2.9, 2.92]}, "guest_off_its_site_Å": 0.36, "largest_move_of_a_host_atom_Å": 0.45, "percent_of_the_trapped_carrier_on_the_guest": 1}}}, "HSE06": {"moments_and_shares": "Hirshfeld's and Voronoi's, in our DFT code", "nearest_atoms_of_the_replaced_atom_Å": {"Hf": [2.09], "Zr": [2.1, 2.1]}, "by_charge": {"+1": {"nearest_atoms_Å": {"Zr": [2.57, 2.57], "O": [2.83, 2.85, 2.85, 2.86, 2.86, 3.05]}, "guest_off_its_site_Å": 0.45, "largest_move_of_a_host_atom_Å": 0.44, "the_cell's_moment_μB": 0, "highest_filled_orbital": {"eV": -0.12, "percent_on_the_guest": 15}, "lowest_empty_orbital": {"eV": 5.31, "percent_on_the_guest": 1}}, "0": {"nearest_atoms_Å": {"Zr": [2.56, 2.56], "O": [2.81, 2.89, 2.89, 2.89, 2.9, 3.1]}, "guest_off_its_site_Å": 0.38, "largest_move_of_a_host_atom_Å": 0.45, "the_cell's_moment_μB": 1, "moment_on_the_guest_μB": 0.01, "highest_filled_orbital": {"eV": 4.36, "percent_on_the_guest": 1}, "lowest_empty_orbital": {"eV": 5.35, "percent_on_the_guest": 1}}, "-1": {"nearest_atoms_Å": {"Zr": [2.57, 2.57], "O": [2.79, 2.91, 2.92, 2.93, 2.93, 3.04, 3.08]}, "guest_off_its_site_Å": 0.32, "largest_move_of_a_host_atom_Å": 0.44, "the_cell's_moment_μB": 0, "highest_filled_orbital": {"eV": 4.54, "percent_on_the_guest": 1}, "lowest_empty_orbital": {"eV": 5.55, "percent_on_the_guest": 0}}}}, "DD-RSH-CAM": {"moments_and_shares": "Hirshfeld's and Voronoi's, in our DFT code", "nearest_atoms_of_the_replaced_atom_Å": {"Zr": [2.09, 2.09], "Hf": [2.1]}, "by_charge": {"+1": {"nearest_atoms_Å": {"Zr": [2.56, 2.56], "O": [2.84, 2.85, 2.85, 2.86, 2.86, 3.05]}, "guest_off_its_site_Å": 0.45, "largest_move_of_a_host_atom_Å": 0.44, "the_cell's_moment_μB": 0, "highest_filled_orbital": {"eV": -0.08, "percent_on_the_guest": 23}, "lowest_empty_orbital": {"eV": 6.49, "percent_on_the_guest": 1}}, "0": {"nearest_atoms_Å": {"Zr": [2.56, 2.56], "O": [2.82, 2.88, 2.89, 2.89, 2.89, 3.1]}, "guest_off_its_site_Å": 0.39, "largest_move_of_a_host_atom_Å": 0.45, "the_cell's_moment_μB": 1, "moment_on_the_guest_μB": 0.01, "highest_filled_orbital": {"eV": 4.75, "percent_on_the_guest": 1}, "lowest_empty_orbital": {"eV": 6.53, "percent_on_the_guest": 1}}, "-1": {"nearest_atoms_Å": {"Zr": [2.56, 2.58], "O": [2.8, 2.92, 2.92, 2.93, 2.93, 3.06]}, "guest_off_its_site_Å": 0.32, "largest_move_of_a_host_atom_Å": 0.45, "the_cell's_moment_μB": 0, "highest_filled_orbital": {"eV": 4.92, "percent_on_the_guest": 1}, "lowest_empty_orbital": {"eV": 6.7, "percent_on_the_guest": 1}}}}}, "structure": {"host": {"relaxed_in": "r²SCAN", "relaxed_by": "our DFT code", "cell": {"a": 6.855, "b": 6.871, "c": 3.238}, "sites": [["Hf", "2a", 0, 0, 0], ["Zr", "2c", 0.5, 0, 0.5], ["O", "4g", 0.3043, 0, 0], ["O", "4j", 0, 0.1935, 0.5]], "starting_structure": "a calculated one from the Materials Project"}, "defect_in_r²SCAN": {"supercell_vectors_Å": [[6.855, -6.871, 0.0], [-6.855, -6.871, 0.0], [0.0, 0.0, -9.715]], "the_16_nearest_atoms_from_the_guest_by_charge_Å": {"+1": [["Hf", -2.42, -0.56, 0.0], ["Zr", 1.79, -0.49, 1.78], ["Zr", 1.79, -0.48, -1.78], ["O", 2.81, -0.48, 0.0], ["O", -2.2, 0.86, 1.6], ["O", -2.2, 0.86, -1.61], ["O", 1.63, 1.67, 1.67], ["O", 1.63, 1.67, -1.67], ["O", -0.67, 2.98, 0.0], ["O", 0.12, -0.43, 3.12], ["O", 0.12, -0.43, -3.13], ["O", -2.07, -1.78, 1.6], ["O", -2.08, -1.78, -1.61], ["Hf", 1.43, 2.95, 0.0], ["O", 1.48, -2.54, 1.62], ["O", 1.48, -2.53, -1.63]], "0": [["Hf", -2.44, -0.43, 0.02], ["Zr", 1.78, -0.38, -1.8], ["Zr", 1.74, -0.38, 1.86], ["O", 2.81, -0.38, 0.01], ["O", -2.21, 0.96, -1.59], ["O", -2.21, 0.96, 1.62], ["O", 1.61, 1.77, -1.65], ["O", 1.6, 1.77, 1.69], ["O", 0.09, -0.34, -3.09], ["O", -0.66, 3.04, 0.01], ["O", -2.11, -1.68, -1.58], ["O", 0.05, -0.32, 3.12], ["O", -2.11, -1.68, 1.62], ["O", 1.5, -2.45, -1.62], ["O", 1.49, -2.45, 1.65], ["Hf", 1.43, 3.04, 0.02]]}}}, "notes": {"on all the methods": ["Charges from +1 to −1 were calculated, in a supercell of 72 atoms whose images lie 9.7 Å apart. There, at one mean-value k-point, away from Γ, VASP relaxed 27 defect structures with PBEsol, and then, with r²SCAN, the best at each charge that the defect held. A relaxation stops, often at its first step in the second functional, once it is predicted to gain under 4 meV more in the first or 8 meV in the second (16 after its first step), and that gain is counted. One that runs out of steps may have up to 50 meV left. The size correction (after Kumagai and Oba) uses a static permittivity of 27 to 32 by axis. Of the structures in PBEsol, 4 began from random distortions on the reported site, at a charge of +1. Where PBEsol left other forms near the best there, the lowest few were relaxed in r²SCAN too. That stage found no clearly lower state that is counted. Each of two sites of O had its own search through the charges. The numbers here are for the site O1, on which the defect costs least in r²SCAN, to within 0.05 eV, at a charge of 0.", "At a charge of −1 the extra electrons spread widely from each of the search's usual starting structures that settled in PBEsol, whose conduction band lies too low. So four distorted starting structures were relaxed again at a k-point where that band lies 0.15 eV higher. None gave a settled structure with those electrons localised in the gap. A DX centre isn't ruled out.", "The levels on the other site are only for information, and are from r²SCAN's energies in the first supercell, counted from HSE06's valence-band top. On O2 it costs 0.08 eV less in mid-gap, and has (+1/−1) at 4.68 eV.", "Only the nearest neighbours are listed, so longer bonds may be left out.", "An element's sites are numbered in the order in which the structure lists them.", "Every value leaves out spin–orbit coupling, which in r²SCAN hardly changes the host's gap.", "The host was relaxed with its symmetry kept. On a coarser k-mesh that both codes took, VASP's gap with the supercell's PAW files differs from our DFT code's in HSE06 by −0.014 eV (−0.3%), and in DD-RSH-CAM by −0.007 eV (−0.1%).", "DD-RSH-CAM's share of exact exchange comes from the electronic permittivity in r²SCAN, and wasn't made self-consistent. Fitted to the screening in the random-phase approximation on r²SCAN's bands, its inverse range is 1.44 Å⁻¹.", "The search can still miss a lower structure. In 91 settled defects of a random sample, twelve further random starting structures at each charge that they held lowered the least energy at some Fermi level by over 0.1 eV in 11, in r²SCAN's first supercell. The median of those falls was 0.4 eV (17% of the gap), and the largest 1.9 eV. Counting unstable charges too, 27 of 424 states fell by over 0.1 eV. This record's values include no such further random structures.", "To scale any error here, 0.1 eV is 1.9% of this crystal's gap in HSE06. The tests and other runs of ours that the methods' notes cite mostly used earlier builds of the programs."], "on r²SCAN": ["Aligned by the mean electrostatic potential, HSE06's valence-band top lies 0.70 eV below r²SCAN's, and its conduction-band bottom 0.42 eV above r²SCAN's, whose gap is 4.17 eV with the supercell's settings. Unless it is said below, a deep level stays put while those edges move, so its depth changes by that edge's shift.", "With r²SCAN, VASP also relaxed the states that are stable or nearly so in a larger supercell, of 144 atoms whose images lie 13.7 Å apart, and corrected them likewise. That changed their energies by −0.02 eV at +1 and +0.06 eV at 0 with the electron trapped. The results include those changes, while the structures are the first cell's. Any other charge takes the change of the nearest one that was repeated without a trapped carrier. Counting from the valence-band top, the first cell alone gave (+1/0) at 4.56 eV.", "At the level (+1/0) the electron is localised on and around one Zr (one with 6 O neighbours). Its energy is taken from the orbital that it fills, in the distorted cell with that orbital empty, since r²SCAN would spread it out, and moves with the conduction-band bottom from r²SCAN to HSE06. It isn't known whether the defect can turn negative, since no starting structure put a second electron into the first one's distortion.", "At a charge of +1, it has 1 Hf at 2.48 Å, 2 Zr at 2.57 Å and 5 O at 2.86 Å, where O had 1 Hf at 2.09 Å, 2 Zr at 2.10 Å and 5 O at 2.68 to 2.98 Å, and lies 0.5 Å off the site. At a charge of 0 the defect has the localised electron. 41% of its orbital is on one Zr, with 33% in all on two more Zr nearby. The first Zr's 6 bonds to O, of 2.06 to 2.13 Å, change by between −0.01 and +0.09 Å.", "These energies put the crystal 53 meV per atom above its competing phases of other formulas, so it is taken as level with them, which narrows the chemical potentials' range or fixes them.", "At a charge of 0 the defect can capture a hole from the valence-band top, which frees 4.64 eV. The atoms then move, by 2.2 amu^½ Å in mass-weighted distance, and give 0.95 eV to phonons, so the emission peaks at 3.69 eV. That relaxation includes its change of +0.12 eV from the first supercell to the larger one in r²SCAN. Of the first supercell's 0.83 eV, 0.33 eV is the correction for the cell's size, mostly for the ions' polarisation beyond it. The motion and its forces are only those within the cell. By the forces that set off that motion, the phonons' mean energy is 73 meV, and so the Huang–Rhys factor is 13. That makes the band 0.62 eV wide at half its height in the cold, and 0.66 eV at 300 K. The two states' parabolas cross 3.6 eV up, which is the classical barrier to capture without light. Any error in HSE06's gap passes into these energies. Stiff modes rule the phonons' mean energy, so the Huang–Rhys factor is a lower bound. The hole is taken from its band's edge, though by this method it first traps itself in this crystal, by 0.34 eV, which would lower the zero-phonon line by as much. In our tests of an earlier version of this method in GaN, emission peaks were 0.15 to 0.9 eV too low, or 4 to 26% of its gap.", "These further numbers aren't settled. A state at a charge of −1 isn't counted, since this method can't put a further, loosely held electron on the same footing as the trapped first one. If it is counted, then by r²SCAN's own states, at +1, 0 and −1, without the trapped one, (0/−1) lies 0.01 eV below the conduction-band bottom. A carrier in a wide orbital is counted from its band edge there, and moves with it from r²SCAN to HSE06. The energy of so spread an electron depends on the cell. At its one k-point, the perfect crystal's lowest empty level lies 0.25 eV above the conduction-band bottom.", "By this method an electron also traps itself in the perfect crystal, by 0.37 eV, so no more than the rest of its depth binds it to the defect.", "Br₂ and O₂ are taken as no richer than at 1000 K and 1 bar, and all else is at 0 K. With the Fermi level less than 1.03 eV above the valence-band top its energy is below zero, so it would form until it had pushed the Fermi level back. No growth is in equilibrium with so unstable a crystal. ", "The supercell's shape and volume were held, and the strain around this Br reaches its images, so the formation energies may be too high or too low.", "HSE06 often makes so wide a gap too narrow, by a few tenths of an eV or, in the widest, by over 2 eV, so levels may lie further from one edge or both than is given, and one just inside the true gap may be missed. The edges' error also passes into the formation energies of charged states, and of those with a shallow or localised carrier.", "The chemical potentials rest on energies at 0 K in r²SCAN, by our DFT code, of the elements, the host and any competing phases, each relaxed within its symmetry and searched for lower magnetic states in small cells. Those phases were picked from lists of known and predicted crystals by earlier calculations and learned potentials' estimates, so one may have been missed. Unmeasured cells that seem to be only the host with a little of the guest weren't counted.", "The formation energy depends only on the difference between the two chemical potentials, and other pairs may give the same."], "on HSE06": ["Our DFT code then relaxed the perfect cell and four of the defect's structures in HSE06, on the same lattice. The perfect cell's atoms moved by up to 0.01 Å, which gained 0.09 eV, and the defect's structures were given the same moves beforehand. The valence-band top and the gap of 5.36 eV are HSE06's by our DFT code for the crystal's own cell, whose atoms were relaxed likewise, but on a k-mesh and with its symmetry kept. That widened the gap by 0.06 eV.", "At each structure's end our DFT code searched for a lower electronic state, with the net spin free. The atoms were held in that search, so it can miss a state that is lower only once they have moved. For the states that count it found none more than 0.03 eV lower.", "With r²SCAN, VASP also relaxed the states that are stable or nearly so in a larger supercell, of 144 atoms whose images lie 13.7 Å apart, and corrected them likewise. That changed their energies by −0.02 eV at +1 and +0.06 eV at 0. HSE06 wasn't run in that cell, and its energies at those charges are given the same changes. Any other charge takes the change of the nearest one that was repeated without a trapped carrier. Where its own electron is spread and not trapped, that state takes the change of the one without it.", "As the Fermi level rises through the gap, the defect's charge goes from +1 to 0, then −1. (+1/0) lies 4.97 eV above the valence-band top and 0.39 eV below the conduction-band bottom. (0/−1) lies 5.00 eV above the valence-band top and 0.36 eV below the conduction-band bottom.", "Counting from the valence-band top, the study from r²SCAN's energies, in HSE06's gap of 5.30 eV on r²SCAN's structure, has (+1/0) at 4.64 eV. That study's energy at a charge of 0 isn't plain r²SCAN's, whose self-interaction tends to spread a carrier. The trapped electron's energy is taken from its orbital, as calculated in the same structure without that carrier.", "The defect's own relaxation in HSE06 gained 0.01 eV at +1, 0.01 eV at 0 and 0.08 eV at −1. With self-interaction taken out, the study in r²SCAN traps an electron 0.66 eV from the conduction-band bottom, at a charge of 0. Methods can differ by half an eV or more on such a carrier, even on one structure.", "At a charge of 0 the defect can capture a hole from the valence-band top, which frees 4.97 eV. The atoms then move, by 1.9 amu^½ Å in mass-weighted distance, and give 0.86 eV to phonons, so the emission peaks at 4.11 eV. That relaxation includes its change of +0.12 eV from the first supercell to the larger one in r²SCAN. Of the first supercell's 0.74 eV, 0.29 eV is the correction for the cell's size, mostly for the ions' polarisation beyond it. The motion and its forces are only those within the cell. By the forces that set off that motion, the phonons' mean energy is 74 meV, and so the Huang–Rhys factor is 12. That makes the band 0.59 eV wide at half its height in the cold, and 0.63 eV at 300 K. The two states' parabolas cross 4.9 eV up, which is the classical barrier to capture without light. Any error in HSE06's gap passes into these energies. Stiff modes rule the phonons' mean energy, so the Huang–Rhys factor is a lower bound. This hybrid's light, as it's calculated here, wasn't checked against measurement.", "No starting structure put a second electron into the first one's distortion, so a state with two may lie lower than any here, which would deepen its level or add one.", "The charge 0 is stable by only 0.02 eV, which is within this method's error, so it may not be stable at all. HSE06 often makes so wide a gap too narrow, by a few tenths of an eV or, in the widest, by over 2 eV, so levels may lie further from one edge or both than is given, and one just inside the true gap may be missed."], "on DD-RSH-CAM": ["Our DFT code then relaxed the perfect cell and four of the defect's structures in DD-RSH-CAM, on the same lattice. The perfect cell's atoms moved by up to 0.02 Å, which gained 0.13 eV, and the defect's structures were given the same moves beforehand. The valence-band top and the gap of 6.52 eV are DD-RSH-CAM's by our DFT code for the crystal's own cell, whose atoms were relaxed likewise, but on a k-mesh and with its symmetry kept. That widened the gap by 0.09 eV. DD-RSH-CAM's share of exact exchange falls from 100% at short range to 22% at long range, which is the inverse of the crystal's electronic permittivity, and is half way between at 0.3 Å. Where a band edge is made of d levels whose shell isn't full, DD-RSH-CAM's gap can be far too wide: by 1 to 3 eV in the monoxides from MnO to NiO (Liu et al., 2020, J. Phys.: Condens. Matter 32, 015502). In our tests it is 0.7 eV too wide in TiO₂, whose shell is empty, and in LiCoO₂, whose cobalt has no moment, it is 6.5 eV where HSE06 gives 4.2.", "At each structure's end our DFT code searched for a lower electronic state, with the net spin free. The atoms were held in that search, so it can miss a state that is lower only once they have moved. For the states that count it found none more than 0.03 eV lower.", "With r²SCAN, VASP also relaxed the states that are stable or nearly so in a larger supercell, of 144 atoms whose images lie 13.7 Å apart, and corrected them likewise. That changed their energies by −0.02 eV at +1 and +0.06 eV at 0. DD-RSH-CAM wasn't run in that cell, and its energies at those charges are given the same changes. Any other charge takes the change of the nearest one that was repeated without a trapped carrier. Where its own electron is spread and not trapped, that state takes the change of the one without it.", "As the Fermi level rises through the gap, the defect's charge goes from +1 to 0, then −1. (+1/0) lies 5.78 eV above the valence-band top and 0.74 eV below the conduction-band bottom. (0/−1) lies 5.84 eV above the valence-band top and 0.68 eV below the conduction-band bottom.", "Counting from the valence-band top, the study from r²SCAN's energies, in HSE06's gap of 5.3 eV, has (+1/0) at 4.64 eV. That puts (+1/0) 0.66 eV below HSE06's conduction-band bottom. That study's energy at a charge of 0 isn't plain r²SCAN's, whose self-interaction tends to spread a carrier. The trapped electron's energy is taken from its orbital, as calculated in the same structure without that carrier.", "The defect's own relaxation in DD-RSH-CAM gained 0.03 eV at +1, 0.03 eV at 0 and 0.17 eV at −1. With self-interaction taken out, the study in r²SCAN traps an electron 0.66 eV from the conduction-band bottom, at a charge of 0. Methods can differ by half an eV or more on such a carrier, even on one structure.", "At a charge of 0 the defect can capture a hole from the valence-band top, which frees 5.78 eV. The atoms then move, by 1.9 amu^½ Å in mass-weighted distance, and give 0.96 eV to phonons, so the emission peaks at 4.82 eV. That relaxation includes its change of +0.12 eV from the first supercell to the larger one in r²SCAN. Of the first supercell's 0.84 eV, 0.29 eV is the correction for the cell's size, mostly for the ions' polarisation beyond it. The motion and its forces are only those within the cell. By the forces that set off that motion, the phonons' mean energy is 76 meV, and so the Huang–Rhys factor is 13. That makes the band 0.63 eV wide at half its height in the cold, and 0.67 eV at 300 K. The two states' parabolas cross 6.0 eV up, which is the classical barrier to capture without light. Any error in DD-RSH-CAM's gap passes into these energies. Stiff modes rule the phonons' mean energy, so the Huang–Rhys factor is a lower bound. This hybrid's light, as it's calculated here, wasn't checked against measurement.", "No starting structure put a second electron into the first one's distortion, so a state with two may lie lower than any here, which would deepen its level or add one.", "The charge 0 is stable by only 0.03 eV, which is within this method's error, so it may not be stable at all."]}, "run_times": ["HSE06 single point, with a search for lower states, in our DFT code, 2 runs (72 atoms): 194 to 493 s each on 8 vCPUs (AMD EPYC, Intel Xeon).", "HSE06 relaxation, with a search for lower states, in our DFT code, 5 runs (72 atoms): 308 to 3,221 s each on 8 vCPUs (AMD EPYC, Intel Xeon).", "HSE06 band edges of the host in our DFT code (6 atoms): 9 s on 16 vCPUs (AMD EPYC).", "HSE06 relaxation of the host's own cell in our DFT code (6 atoms): 38 s on 8 vCPUs (Intel Xeon).", "HSE06 band edges of the host in our DFT code (6 atoms): 15 s on 8 vCPUs (AMD EPYC).", "DD-RSH-CAM single point, with a search for lower states, in our DFT code, 2 runs (72 atoms): 409 to 762 s each on 8 vCPUs (AMD EPYC, Intel Xeon).", "DD-RSH-CAM relaxation, with a search for lower states, in our DFT code, 5 runs (72 atoms): 475 to 3,427 s each on 8 vCPUs (AMD EPYC, Intel Xeon).", "DD-RSH-CAM band edges of the host in our DFT code (6 atoms): 15 s on 16 vCPUs (AMD EPYC).", "DD-RSH-CAM relaxation of the host's own cell in our DFT code (6 atoms): 37 s on 8 vCPUs (AMD EPYC).", "DD-RSH-CAM band edges of the host in our DFT code (6 atoms): 45 s on 8 vCPUs (Intel Xeon).", "HSE06 single point of a reference in our DFT code, 2 runs (2 to 4 atoms): 10 to 15 s each on 8 vCPUs (AMD EPYC).", "r²SCAN single point, with a search for lower states, in our DFT code, 3 runs (72 atoms): 51 to 185 s each on 8 vCPUs (AMD EPYC, Intel Xeon).", "r²SCAN single point of a reference in our DFT code, 2 runs (2 to 4 atoms): 4 to 9 s each on 8 vCPUs (AMD EPYC, Intel Xeon)."]}